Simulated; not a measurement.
{"formula": "Tl2PbNpS4", "space_group": "P2/m", "property": "band gap", "method": {"name": "HSE06, without phonons or spin–orbit coupling", "program": "dft", "known_error": "We have no test on such magnets, and in our tests on four magnetic dioxides of actinides HSE06 missed the measured gap by 0.3 eV on average."}, "notes": ["Whether the gap is direct is judged in the zone of the magnetic cell, which is twice as large as the crystal's primitive cell and folds its bands.", "Spin–orbit coupling, which is left out, splits a partly filled f shell, and may change this gap markedly.", "The remaining notes are on the crystal's structure and ground state.", "A partly filled 5f shell has several states in r²SCAN, and a calculation can end in one that is up to 0.1 eV per atom above the lowest, with another gap and another ranking of the magnetic orders.", "The ground state's moments on neptunium are the spins alone, without the orbital moments that spin–orbit coupling brings. The real moments on neptunium, and their order, may be quite different, or they may vanish.", "r²SCAN puts the filled 5f levels of neptunium too high and the empty ones too low, so the real gap may be much wider than r²SCAN's.", "r²SCAN+rVV10 can choose the wrong magnetic order, or give one to a crystal that really has none."], "caution": "Some of these results are doubtful; see the notes after them.", "values": {"band_gap_eV": 1.18, "gap_type": "indirect", "least_direct_gap_eV": 1.42, "band_gap_with_spin_orbit_eV": null}, "structure": {"cell": {"a": 7.217, "b": 4.11, "c": 7.683, "beta": 107.52}, "sites": [["Tl", "1a", 0, 0, 0], ["Tl", "1e", 0.5, 0.5, 0], ["Pb", "1f", 0, 0.5, 0.5], ["Np", "1g", 0.5, 0, 0.5], ["S", "2m", 0.2649, 0, 0.7081], ["S", "2n", 0.2851, 0.5, 0.297]], "relaxed_in": "r²SCAN+rVV10", "starting_structure": "a calculated one from the Alexandria database"}, "ground_state": {"method": "r²SCAN+rVV10", "program": "dft", "energy_above_hull_meV_per_atom": 9, "band_gap_eV": 0.47, "band_gap_with_spin_orbit_eV": 0.45, "magnetic_order": "antiferromagnetic"}, "notes_on_the_results": {"notes": ["HSE06's state is the lower of two that were found with the d or f orbitals filled differently, by 9 meV per atom.", "HSE06 with spin–orbit coupling isn't set up here for magnets. The change that the coupling makes in r²SCAN+rVV10 would leave a gap of 1.15 eV, but what it does to this partly filled shell there needn't hold in HSE06."]}, "run_times": {"this_property": ["HSE06 single point with band energies, 2 runs (16 atoms, 18 k-points, bands at 8 k-points, spin-polarised): 13 to 19 min each on 16 vCPUs (Intel Xeon).", "PBEsol+U single point, 2 runs (16 atoms, 6 k-points, spin-polarised): 13 to 45 s each on 4 vCPUs (Intel Xeon).", "PBEsol+U search for the lowest filling of the orbitals (16 atoms, 6 k-points, spin-polarised, light settings): 2.7 min on 4 vCPUs (Intel Xeon).", "Together these used 8.7 vCPU-hours."]}}